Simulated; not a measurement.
{"material": "Si₀.₅₆₂₅Ge₀.₄₃₇₅/Si₀.₉₀₆₂₅Sn₀.₀₉₃₇₅ on Si₀.₅Ge₀.₅(110)", "family": "junctions of silicon, germanium and tin", "design": {"substrate": "Si0.5Ge0.5", "face": "110", "first": "Si0.5625Ge0.4375", "second": "Si0.90625Sn0.09375"}, "junction": "Si₀.₅₆₂₅Ge₀.₄₃₇₅/Si₀.₉₀₆₂₅Sn₀.₀₉₃₇₅ on Si₀.₅Ge₀.₅(110)", "substrate": "Si0.5Ge0.5", "face": "110", "method": "VASP. Each layer is strained to the substrate's lattice and relaxed in r²SCAN+rVV10. Its band edges are HSE06's, plus the shift that spin–orbit coupling gives the valence edge in r²SCAN. A superlattice of the two, relaxed in r²SCAN, lines them up. An alloy's conduction edge is the centre of its lowest unfolded valley. Its valence edge comes from the centre of its cell's three top levels, split again by the standard three-band formula, with its parents' calculated splitting under this strain and the cell's own strength of spin–orbit coupling.", "check_against_measurements": {"summary": "Against 19 measured junctions on (001), the barrier for holes missed by 0.10 eV on average, which passed narrowly. Most were measured by only one laboratory each, 17 have pure silicon as one side, and only three differ in tin, by up to 10%. The four barriers for electrons all join silicon to alloys with at most 35% germanium, so those in germanium-rich or tin alloys are unchecked, as are junctions of germanium with its tin alloys, the (110) face and the gaps.", "properties": {"barrier for holes": {"bar": "met", "least_change_taken_as_resolved": "0.2 eV"}, "barrier for electrons": {"bar": "missed, with only four measured junctions against the six needed, though those were 0.05 eV off on average", "least_change_taken_as_resolved": "0.2 eV"}}}, "limits": "The atoms are at rest and the interfaces abrupt. Each layer is taken as coherent and uniform, whether or not it could be grown so. This method's gaps are mostly too small, by up to about 0.3 eV in cubic III–V compounds, 0.5 in cubic II–VI ones and 0.9 in ZnO, so it can close a narrow gap that is really open. Against the centre of the top levels in cells of 256 atoms, in r²SCAN without spin–orbit coupling, an alloy's valence edge was mostly within 0.04 eV, but up to 0.12 too low in alloys of very unlike anions, whose highest, partly localised level lay up to 0.18 above it. The small cell also mixes the valleys, so the conduction edge can lie 0.3 eV above the cell's lowest level, and is then uncertain by about 0.1.", "definition": "A barrier is the step in energy that a carrier meets in passing from the first layer into the second, as the mean of the superlattice's two interfaces. For electrons it is the second layer's conduction edge less the first's, and for holes the first layer's valence edge less the second's.", "barriers_eV": {"HSE06": {"electrons": -0.212, "holes": 0.08}, "HSE06 with spin–orbit coupling": {"electrons": -0.212, "holes": 0.07}}, "alignment_as_calculated": "of type II, with electrons in the second layer and holes in the first, whose edges lie 0.79 eV apart, though its smaller barrier is near enough to zero for the method's error to change the type", "first_layer": {"material": "Si0.5625Ge0.4375", "cell": "one special quasirandom structure of 32 atoms", "unstrained_a_by_Vegards_law_A": 5.527, "mean_strain_in_plane_percent": 0.25, "strain_along_growth_axis_percent": -0.32, "mean_tensile_stress_in_plane_GPa": 0.8, "mean_bond_lengths_A": {"Ge–Ge": 2.44, "Si–Ge": 2.4, "Si–Si": 2.361}, "band_gap_eV": {"HSE06": 1.05, "HSE06 with spin–orbit coupling": 1.005}, "HSE06_valleys_above_conduction_edge_eV": {"Δ": [0.0, 0.0, 0.0], "X": [0.12, 0.13, 0.12], "L": [0.46, 0.45, 0.53, 0.51], "Γ": [1.57]}, "splitting_of_top_two_valence_bands_from_its_parents_under_this_strain_eV": 0.022, "small_cells_own_highest_level_above_the_valence_edge_eV": 0.025, "structure_before_relaxing": {"cell_A": [[7.836, 0.0, 0.0], [0.0, 11.082, 0.0], [0.0, 0.0, 7.804]], "symbols": ["Si", "Si", "Ge", "Si", "Si", "Si", "Si", "Si", "Si", "Si", "Ge", "Si", "Si", "Ge", "Si", "Ge", "Ge", "Si", "Si", "Si", "Ge", "Ge", "Si", "Ge", "Ge", "Ge", "Si", "Ge", "Ge", "Ge", "Si", "Ge"], "positions_A": [[0.0, 0.0, 0.976], [0.0, 1.385, 2.927], [1.959, 2.77, 2.927], [1.959, 4.156, 0.976], [0.0, 0.0, 4.878], [0.0, 1.385, 6.829], [1.959, 2.77, 6.829], [1.959, 4.156, 4.878], [0.0, 5.541, 0.976], [0.0, 6.926, 2.927], [1.959, 8.312, 2.927], [1.959, 9.697, 0.976], [0.0, 5.541, 4.878], [0.0, 6.926, 6.829], [1.959, 8.312, 6.829], [1.959, 9.697, 4.878], [3.918, 0.0, 0.976], [3.918, 1.385, 2.927], [5.877, 2.77, 2.927], [5.877, 4.156, 0.976], [3.918, 0.0, 4.878], [3.918, 1.385, 6.829], [5.877, 2.77, 6.829], [5.877, 4.156, 4.878], [3.918, 5.541, 0.976], [3.918, 6.926, 2.927], [5.877, 8.312, 2.927], [5.877, 9.697, 0.976], [3.918, 5.541, 4.878], [3.918, 6.926, 6.829], [5.877, 8.312, 6.829], [5.877, 9.697, 4.878]]}, "structure_after_relaxing": {"cell_A": [[7.836, 0.0, 0.0], [0.0, 11.082, 0.0], [0.0, 0.0, 7.791]], "symbols": ["Si", "Si", "Ge", "Si", "Si", "Si", "Si", "Si", "Si", "Si", "Ge", "Si", "Si", "Ge", "Si", "Ge", "Ge", "Si", "Si", "Si", "Ge", "Ge", "Si", "Ge", "Ge", "Ge", "Si", "Ge", "Ge", "Ge", "Si", "Ge"], "positions_A": [[0.02, 0.023, 0.967], [-0.017, 1.366, 2.914], [1.944, 2.768, 2.921], [1.922, 4.152, 0.958], [-0.007, 0.049, 4.875], [0.002, 1.393, 6.824], [1.913, 2.797, 6.818], [1.921, 4.154, 4.886], [-0.006, 5.512, 0.995], [-0.017, 6.884, 2.915], [1.914, 8.309, 2.892], [1.922, 9.716, 0.956], [0.02, 5.538, 4.849], [0.003, 6.912, 6.825], [1.942, 8.337, 6.845], [1.923, 9.719, 4.888], [3.896, -0.003, 0.995], [3.935, 1.417, 2.912], [5.892, 2.74, 2.892], [5.915, 4.125, 0.977], [3.928, 0.026, 4.847], [3.915, 1.45, 6.825], [5.921, 2.769, 6.845], [5.915, 4.125, 4.866], [3.925, 5.484, 0.966], [3.937, 6.937, 2.914], [5.921, 8.282, 2.921], [5.916, 9.687, 0.977], [3.895, 5.513, 4.879], [3.914, 6.969, 6.827], [5.893, 8.309, 6.818], [5.917, 9.687, 4.866]]}}, "second_layer": {"material": "Si0.90625Sn0.09375", "cell": "one special quasirandom structure of 32 atoms", "unstrained_a_by_Vegards_law_A": 5.535, "mean_strain_in_plane_percent": 0.11, "strain_along_growth_axis_percent": -0.09, "mean_tensile_stress_in_plane_GPa": 0.4, "mean_bond_lengths_A": {"Si–Si": 2.37, "Si–Sn": 2.527, "Sn–Sn": 2.692}, "band_gap_eV": {"HSE06": 0.918, "HSE06 with spin–orbit coupling": 0.863}, "HSE06_valleys_above_conduction_edge_eV": {"Δ": [0.06, 0.06, 0.0], "X": [0.14, 0.17, 0.07], "L": [0.84, 0.86, 0.88, 0.88], "Γ": [1.89]}, "splitting_of_top_two_valence_bands_from_its_parents_under_this_strain_eV": 0.009, "small_cells_own_highest_level_above_the_valence_edge_eV": 0.066, "structure_before_relaxing": {"cell_A": [[7.836, 0.0, 0.0], [0.0, 11.082, 0.0], [0.0, 0.0, 7.823]], "symbols": ["Si", "Si", "Si", "Si", "Si", "Si", "Si", "Si", "Si", "Si", "Si", "Si", "Si", "Si", "Sn", "Si", "Si", "Si", "Si", "Si", "Si", "Si", "Si", "Si", "Si", "Si", "Si", "Si", "Si", "Sn", "Si", "Sn"], "positions_A": [[0.0, 0.0, 0.978], [0.0, 1.385, 2.933], [1.959, 2.77, 2.933], [1.959, 4.156, 0.978], [0.0, 0.0, 4.889], [0.0, 1.385, 6.845], [1.959, 2.77, 6.845], [1.959, 4.156, 4.889], [0.0, 5.541, 0.978], [0.0, 6.926, 2.933], [1.959, 8.312, 2.933], [1.959, 9.697, 0.978], [0.0, 5.541, 4.889], [0.0, 6.926, 6.845], [1.959, 8.312, 6.845], [1.959, 9.697, 4.889], [3.918, 0.0, 0.978], [3.918, 1.385, 2.933], [5.877, 2.77, 2.933], [5.877, 4.156, 0.978], [3.918, 0.0, 4.889], [3.918, 1.385, 6.845], [5.877, 2.77, 6.845], [5.877, 4.156, 4.889], [3.918, 5.541, 0.978], [3.918, 6.926, 2.933], [5.877, 8.312, 2.933], [5.877, 9.697, 0.978], [3.918, 5.541, 4.889], [3.918, 6.926, 6.845], [5.877, 8.312, 6.845], [5.877, 9.697, 4.889]]}, "structure_after_relaxing": {"cell_A": [[7.836, 0.0, 0.0], [0.0, 11.082, 0.0], [0.0, 0.0, 7.821]], "symbols": ["Si", "Si", "Si", "Si", "Si", "Si", "Si", "Si", "Si", "Si", "Si", "Si", "Si", "Si", "Sn", "Si", "Si", "Si", "Si", "Si", "Si", "Si", "Si", "Si", "Si", "Si", "Si", "Si", "Si", "Sn", "Si", "Sn"], "positions_A": [[-0.009, 0.05, 1.02], [-0.003, 1.442, 2.915], [1.938, 2.768, 2.914], [1.937, 4.123, 0.998], [0.091, 0.152, 4.852], [0.019, 1.417, 6.863], [1.959, 2.796, 6.862], [1.937, 4.127, 4.866], [0.001, 5.485, 1.002], [0.014, 6.901, 2.914], [1.955, 8.32, 2.925], [1.951, 9.823, 1.109], [-0.023, 5.513, 4.867], [-0.077, 6.799, 6.866], [1.852, 8.425, 6.833], [1.947, 9.835, 4.743], [3.94, 0.027, 0.999], [3.921, 1.442, 2.914], [5.895, 2.748, 2.931], [5.89, 4.104, 1.014], [3.832, 0.128, 4.867], [3.898, 1.415, 6.861], [5.875, 2.769, 6.842], [5.888, 4.105, 4.849], [3.908, 5.388, 1.111], [3.898, 6.893, 2.908], [5.875, 8.204, 2.823], [5.903, 9.714, 1.011], [3.926, 5.417, 4.749], [4.001, 6.802, 6.857], [6.001, 8.302, 6.972], [5.896, 9.712, 4.874]]}}, "superlattice_before_relaxing": {"cell_A": [[7.836, 0.0, 0.0], [0.0, 11.082, 0.0], [0.0, 0.0, 31.223]], "symbols": ["Si", "Si", "Ge", "Si", "Si", "Si", "Si", "Si", "Si", "Si", "Ge", "Si", "Si", "Ge", "Si", "Ge", "Ge", "Si", "Si", "Si", "Ge", "Ge", "Si", "Ge", "Ge", "Ge", "Si", "Ge", "Ge", "Ge", "Si", "Ge", "Si", "Si", "Ge", "Si", "Si", "Si", "Si", "Si", "Si", "Si", "Ge", "Si", "Si", "Ge", "Si", "Ge", "Ge", "Si", "Si", "Si", "Ge", "Ge", "Si", "Ge", "Ge", "Ge", "Si", "Ge", "Ge", "Ge", "Si", "Ge", "Si", "Si", "Si", "Si", "Si", "Si", "Si", "Si", "Si", "Si", "Si", "Si", "Si", "Si", "Sn", "Si", "Si", "Si", "Si", "Si", "Si", "Si", "Si", "Si", "Si", "Si", "Si", "Si", "Si", "Sn", "Si", "Sn", "Si", "Si", "Si", "Si", "Si", "Si", "Si", "Si", "Si", "Si", "Si", "Si", "Si", "Si", "Sn", "Si", "Si", "Si", "Si", "Si", "Si", "Si", "Si", "Si", "Si", "Si", "Si", "Si", "Si", "Sn", "Si", "Sn"], "positions_A": [[0.02, 0.023, 0.967], [7.819, 1.366, 2.914], [1.944, 2.768, 2.921], [1.922, 4.152, 0.958], [7.829, 0.049, 4.875], [0.002, 1.393, 6.824], [1.913, 2.797, 6.818], [1.921, 4.154, 4.886], [7.83, 5.512, 0.995], [7.819, 6.884, 2.915], [1.914, 8.309, 2.892], [1.922, 9.716, 0.956], [0.02, 5.538, 4.849], [0.003, 6.912, 6.825], [1.942, 8.337, 6.845], [1.923, 9.719, 4.888], [3.896, 11.079, 0.995], [3.935, 1.417, 2.912], [5.892, 2.74, 2.892], [5.915, 4.125, 0.977], [3.928, 0.026, 4.847], [3.915, 1.45, 6.825], [5.921, 2.769, 6.845], [5.915, 4.125, 4.866], [3.925, 5.484, 0.966], [3.937, 6.937, 2.914], [5.921, 8.282, 2.921], [5.916, 9.687, 0.977], [3.895, 5.513, 4.879], [3.914, 6.969, 6.827], [5.893, 8.309, 6.818], [5.917, 9.687, 4.866], [0.02, 0.023, 8.758], [7.819, 1.366, 10.705], [1.944, 2.768, 10.712], [1.922, 4.152, 8.749], [7.829, 0.049, 12.666], [0.002, 1.393, 14.615], [1.913, 2.797, 14.609], [1.921, 4.154, 12.677], [7.83, 5.512, 8.786], [7.819, 6.884, 10.706], [1.914, 8.309, 10.683], [1.922, 9.716, 8.747], [0.02, 5.538, 12.64], [0.003, 6.912, 14.616], [1.942, 8.337, 14.636], [1.923, 9.719, 12.679], [3.896, 11.079, 8.786], [3.935, 1.417, 10.703], [5.892, 2.74, 10.683], [5.915, 4.125, 8.767], [3.928, 0.026, 12.638], [3.915, 1.45, 14.616], [5.921, 2.769, 14.636], [5.915, 4.125, 12.657], [3.925, 5.484, 8.757], [3.937, 6.937, 10.705], [5.921, 8.282, 10.712], [5.916, 9.687, 8.768], [3.895, 5.513, 12.67], [3.914, 6.969, 14.618], [5.893, 8.309, 14.609], [5.917, 9.687, 12.657], [7.827, 0.05, 16.602], [7.833, 1.442, 18.497], [1.938, 2.768, 18.496], [1.937, 4.123, 16.58], [0.091, 0.152, 20.434], [0.019, 1.417, 22.445], [1.959, 2.796, 22.444], [1.937, 4.127, 20.448], [0.001, 5.485, 16.583], [0.014, 6.901, 18.496], [1.955, 8.32, 18.507], [1.951, 9.823, 16.691], [7.813, 5.513, 20.449], [7.759, 6.799, 22.448], [1.852, 8.425, 22.415], [1.947, 9.835, 20.324], [3.94, 0.027, 16.581], [3.921, 1.442, 18.496], [5.895, 2.748, 18.513], [5.89, 4.104, 16.596], [3.832, 0.128, 20.449], [3.898, 1.415, 22.443], [5.875, 2.769, 22.424], [5.888, 4.105, 20.431], [3.908, 5.388, 16.692], [3.898, 6.893, 18.49], [5.875, 8.204, 18.405], [5.903, 9.714, 16.593], [3.926, 5.417, 20.331], [4.001, 6.802, 22.439], [6.001, 8.302, 22.554], [5.896, 9.712, 20.456], [7.827, 0.05, 24.423], [7.833, 1.442, 26.318], [1.938, 2.768, 26.317], [1.937, 4.123, 24.401], [0.091, 0.152, 28.255], [0.019, 1.417, 30.265], [1.959, 2.796, 30.265], [1.937, 4.127, 28.269], [0.001, 5.485, 24.404], [0.014, 6.901, 26.317], [1.955, 8.32, 26.327], [1.951, 9.823, 24.512], [7.813, 5.513, 28.27], [7.759, 6.799, 30.268], [1.852, 8.425, 30.236], [1.947, 9.835, 28.145], [3.94, 0.027, 24.402], [3.921, 1.442, 26.317], [5.895, 2.748, 26.334], [5.89, 4.104, 24.417], [3.832, 0.128, 28.27], [3.898, 1.415, 30.264], [5.875, 2.769, 30.245], [5.888, 4.105, 28.251], [3.908, 5.388, 24.513], [3.898, 6.893, 26.311], [5.875, 8.204, 26.226], [5.903, 9.714, 24.414], [3.926, 5.417, 28.152], [4.001, 6.802, 30.26], [6.001, 8.302, 30.375], [5.896, 9.712, 28.277]]}, "superlattice_after_relaxing": {"cell_A": [[7.836, 0.0, 0.0], [0.0, 11.082, 0.0], [0.0, 0.0, 31.223]], "symbols": ["Si", "Si", "Ge", "Si", "Si", "Si", "Si", "Si", "Si", "Si", "Ge", "Si", "Si", "Ge", "Si", "Ge", "Ge", "Si", "Si", "Si", "Ge", "Ge", "Si", "Ge", "Ge", "Ge", "Si", "Ge", "Ge", "Ge", "Si", "Ge", "Si", "Si", "Ge", "Si", "Si", "Si", "Si", "Si", "Si", "Si", "Ge", "Si", "Si", "Ge", "Si", "Ge", "Ge", "Si", "Si", "Si", "Ge", "Ge", "Si", "Ge", "Ge", "Ge", "Si", "Ge", "Ge", "Ge", "Si", "Ge", "Si", "Si", "Si", "Si", "Si", "Si", "Si", "Si", "Si", "Si", "Si", "Si", "Si", "Si", "Sn", "Si", "Si", "Si", "Si", "Si", "Si", "Si", "Si", "Si", "Si", "Si", "Si", "Si", "Si", "Sn", "Si", "Sn", "Si", "Si", "Si", "Si", "Si", "Si", "Si", "Si", "Si", "Si", "Si", "Si", "Si", "Si", "Sn", "Si", "Si", "Si", "Si", "Si", "Si", "Si", "Si", "Si", "Si", "Si", "Si", "Si", "Si", "Sn", "Si", "Sn"], "positions_A": [[0.008, 0.104, 0.996], [7.805, 1.365, 2.979], [1.934, 2.741, 2.953], [1.91, 4.105, 0.984], [7.831, 0.025, 4.915], [0.002, 1.391, 6.849], [1.913, 2.797, 6.837], [1.923, 4.157, 4.902], [7.819, 5.472, 0.979], [7.819, 6.88, 2.897], [1.915, 8.319, 2.919], [1.918, 9.849, 1.084], [0.027, 5.55, 4.854], [0.006, 6.909, 6.847], [1.943, 8.335, 6.895], [1.926, 9.698, 4.935], [3.93, 11.138, 0.947], [3.952, 1.421, 2.917], [5.905, 2.733, 2.944], [5.928, 4.04, 0.988], [3.928, 0.014, 4.852], [3.916, 1.448, 6.835], [5.922, 2.773, 6.863], [5.913, 4.149, 4.89], [3.934, 5.352, 1.1], [3.943, 6.94, 2.939], [5.928, 8.29, 2.949], [5.947, 9.708, 1.017], [3.889, 5.533, 4.919], [3.912, 6.967, 6.878], [5.892, 8.302, 6.857], [5.916, 9.672, 4.907], [0.02, 0.027, 8.789], [7.818, 1.366, 10.735], [1.94, 2.77, 10.744], [1.921, 4.146, 8.775], [7.822, 0.055, 12.696], [-0.007, 1.383, 14.658], [1.919, 2.774, 14.65], [1.919, 4.144, 12.72], [7.83, 5.506, 8.809], [7.819, 6.873, 10.736], [1.911, 8.308, 10.717], [1.919, 9.719, 8.786], [0.017, 5.538, 12.683], [-0.001, 6.935, 14.651], [1.95, 8.341, 14.653], [1.92, 9.726, 12.706], [3.896, 11.083, 8.812], [3.935, 1.422, 10.737], [5.894, 2.741, 10.713], [5.916, 4.119, 8.794], [3.931, 0.029, 12.674], [3.92, 1.414, 14.692], [5.911, 2.773, 14.689], [5.914, 4.114, 12.694], [3.924, 5.475, 8.798], [3.935, 6.932, 10.745], [5.923, 8.275, 10.739], [5.917, 9.686, 8.799], [3.896, 5.506, 12.711], [3.917, 6.963, 14.66], [5.883, 8.34, 14.643], [5.916, 9.685, 12.674], [7.838, -0.023, 16.573], [7.844, 1.444, 18.43], [1.947, 2.792, 18.462], [1.953, 4.169, 16.552], [0.089, 0.181, 20.393], [0.019, 1.42, 22.418], [1.958, 2.796, 22.424], [1.933, 4.123, 20.43], [0.014, 5.52, 16.6], [0.015, 6.902, 18.513], [1.953, 8.31, 18.48], [1.954, 9.696, 16.569], [7.807, 5.501, 20.443], [7.754, 6.799, 22.428], [1.848, 8.427, 22.364], [1.94, 9.856, 20.276], [3.91, -0.028, 16.625], [3.905, 1.438, 18.49], [5.883, 2.758, 18.46], [5.879, 4.188, 16.582], [3.829, 0.139, 20.442], [3.896, 1.417, 22.431], [5.874, 2.766, 22.404], [5.89, 4.083, 20.405], [3.9, 5.518, 16.562], [3.893, 6.892, 18.463], [5.873, 8.195, 18.377], [5.876, 9.698, 16.558], [3.93, 5.397, 20.288], [4.003, 6.806, 22.386], [6.003, 8.31, 22.515], [5.898, 9.729, 20.414], [7.828, 0.048, 24.391], [7.834, 1.44, 26.286], [1.94, 2.766, 26.284], [1.938, 4.129, 24.374], [0.097, 0.148, 28.225], [0.028, 1.431, 30.222], [1.954, 2.819, 30.223], [1.938, 4.136, 28.226], [-0.001, 5.489, 24.383], [0.012, 6.91, 26.288], [1.957, 8.32, 26.294], [1.95, 9.818, 24.474], [7.817, 5.513, 28.228], [7.765, 6.772, 30.236], [1.841, 8.422, 30.228], [1.946, 9.825, 28.123], [3.938, 0.024, 24.374], [3.921, 1.437, 26.282], [5.893, 2.747, 26.302], [5.889, 4.108, 24.388], [3.828, 0.125, 28.232], [3.895, 1.45, 30.188], [5.885, 2.767, 30.192], [5.891, 4.115, 28.212], [3.909, 5.398, 24.471], [3.9, 6.898, 26.273], [5.875, 8.213, 26.201], [5.902, 9.716, 24.383], [3.926, 5.423, 28.113], [3.998, 6.805, 30.225], [6.016, 8.269, 30.346], [5.898, 9.713, 28.265]]}, "run_times": ["r²SCAN+rVV10 relaxation of a strained layer in VASP, 2 runs (32 atoms): 1,113 to 1,738 s each on 16 vCPUs (AMD EPYC, Intel Xeon).", "r²SCAN and HSE06 levels of a strained layer in VASP, 2 runs (32 atoms): 581 to 1,469 s each on 16 vCPUs (AMD EPYC).", "r²SCAN levels of a strained layer, without and with spin–orbit coupling, in VASP, 2 runs (32 atoms): 269 to 830 s each on 16 vCPUs (AMD EPYC, Intel Xeon).", "r²SCAN relaxation of the superlattice in VASP (128 atoms): 2,876 s on 60 vCPUs (AMD EPYC)."]}